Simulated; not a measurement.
{"title": "MeOH replacing H on (*Si)₃SiH, on Si(111), with one H on each top Si atom", "sort": "exchange of an end group", "process": "chemical etching, by neutral molecules or atoms in a vacuum, with no ions, light or solvent", "equation": "(*Si)₃SiH + MeOH(g) → (*Si)₃Si(OCH₃) + H₂(g)", "notation": "A star marks an atom that is bound to the rest of the solid, a dot a dangling bond, and (g) one molecule or atom in the gas.", "surface": "Si(111), with one H on each top Si atom.", "molecules": ["MeOH, methanol"], "series": [{"series": "A molecule breaks one of a surface atom's bonds (the proton's relay: none; the surface: Si(111), with one H on each top Si atom; the site: 1; the bond: to H; the atom's end groups: H; the atom's bonds to the solid: 3)", "what_changes": "the etchant", "here": "MeOH"}, {"series": "A molecule breaks one of a surface atom's bonds (the etchant: MeOH; the proton's relay: none; the atom's end groups: H; the atom's bonds to the solid: 3; the kind of bond: an end group's)", "what_changes": "the surface and its site", "here": "Si(111), with one H on each top Si atom; site 1; (*Si)₃SiH; bond to H"}], "method": {"slab": "The slab was cut from the bulk crystal, with 3 bilayers and an H-capped back. The lowest bilayer and its H are held. For this record DFT relaxed all but the 27 held atoms of the slab's 72 (Si₅₄H₁₈), in a periodic cell of 11.53 by 11.53 Å at 120° (1.15 nm²) that is 27.5 Å high.", "dft": "Plane-wave PAW DFT, with a cutoff of 540 eV (around which the plane waves fade out), a 2×2 mesh of k-points shifted from Γ by 0.5 and 0.5 of a step, Gaussian smearing of 0.01 eV and a dipole correction. Each gas is one molecule in a box, at the same cutoff. Structures were converged on r²SCAN+rVV10's own forces, to 0.03 eV/Å unless a doubt says otherwise, by our optimiser, in which a learned potential only chooses the next point. Each energy is then a single point with a search for lower electronic states, magnetic ones included. The values in HSE06-D3(BJ), rev-vdW-DF2, RPBE and ωB97M-V are such single points on r²SCAN+rVV10's structures, and not those methods' own minima or saddles. RPBE has no dispersion term, so can put a state that dispersion binds, as it does a large adsorbed molecule, far too high.", "search": "Paths were searched with the potential PET-MAD (PET-MAD-S 1.6, learned from r²SCAN without spin), with D3(BJ) added. From 1 choice of reacting atoms it relaxed 112 poses with the bonds half made, tried to climb from 16 of them to saddles, and drove the bonds from 10 other starts, and found 26 paths, repeats included. 2 of the lowest paths were then tried in DFT. The record gives one that runs downhill from the gas if there is one, and otherwise the lowest, preferring those without side reactions. Each saddle has a negative curvature in DFT, and was followed down on both sides. A lower path, or another reaction altogether, may exist. Any barrier between the gas and the path's start wasn't searched for in DFT. Beside those counts, a second search from 40 new starts, with another learned potential, offered DFT one further path. The lowest product was also sought by a second search, from new starts.", "clusters": "A value “on a cluster” is the slab's in ωB97M-V, plus the named method's less ωB97M-V's on CH14OSi4, which is cut from each structure around the reacting atoms, with H on its 9 cut bonds. A gas is its own cluster. Those runs are the DFT code's, all-electron and scalar-relativistic, with the functionals in x2c-TZVPPall with added diffuse functions, and with no counterpoise correction. CCSD(T) is on restricted Hartree–Fock orbitals, with a frozen core and frozen natural orbitals, in x2c-TZVPPall, and MP2 adds the step to x2c-QZVPPall with diffuse functions, without extrapolating. Whatever the cluster leaves out, such as most of a molecule's binding by dispersion, stays the hybrid's. As a test of the cut, the change from r²SCAN+rVV10 to ωB97M-V in the barrier differs by 0.00 eV between cluster and slab, or 0% of that value.", "zero_point_terms": "They are harmonic, from the vibrations of 11 atoms at and around the reacting bonds, with all the others held.", "warnings": "The optimiser's points go through the program's interface for dynamics, which can warn of a trajectory's energy whenever the search jumps to an unrelated structure. A real change of electronic state at a given structure shows against its single point, and is then listed as a doubt."}, "known_errors": ["Where 17 saddles from the same search were set against experiments, mostly for small molecules on silicon and metals, r²SCAN+rVV10's energy from the gas was off by 0.38 eV on average (70% of their mean size), and too low in 16. Against seven measured activation energies of eliminations from silanes, halodisilanes and germanes in the gas, r²SCAN+rVV10 with zero-point terms was off by 0.18 eV on average (8%), and missed our mark on the changes between like reactions (0.28 eV off, or about 100% of their mean size). On those molecules ωB97M-V (7%) and CCSD(T) (5%) met our marks. The highest step of one atom's removal didn't predict the measured activation energies of eight whole etches of Si and SiO₂, and missed our mark. Three of those, all by halogens or their atoms, had a stage for which no path to a stable product was found, and the other five were off by 0.8 eV on average (about 80%).", "In a random 44 steps with a whole barrier, a harder search from another seed moved that by a mean 0.04 eV (3%), and lowered no highest saddle by over 0.05 eV, but in two it found only a barrier 0.3 or 0.5 eV (5 or 48%) higher. Of eight with a partial or stray path, it lowered one by 1.05 eV (75% of those barriers' mean). Of 11 with no barrier, it gave a saddle in one. ", "Energies are electronic ones, extrapolated to no smearing, with no zero-point, thermal or entropy terms and no spin–orbit coupling. They hold for this slab and coverage, and the slab's size wasn't varied for this case."], "reacting_bonds": {"mechanism_searched": "The reacting Si atom gains OCH₃, and the H atom from which it parts gains H.", "site_and_mechanism": "directly", "bonds_to_form": ["Si46–O74", "H64–H78"], "bonds_to_break": ["O74–H78", "Si46–H64"]}, "outcome": "One saddle was found on the path.", "values": [{"quantity": "barrier", "definition": "The energy of the saddle less that of the path's start.", "eV": {"r²SCAN+rVV10": 1.46, "CCSD(T) on a cluster": 1.7, "HSE06-D3(BJ)": 1.53, "rev-vdW-DF2": 1.4, "RPBE": 1.69, "ωB97M-V": 1.63}, "agreement": "The slab's 4 methods with dispersion span 0.23 eV, or 16% of r²SCAN+rVV10's value.", "zero_point_term_to_add_eV": {"r²SCAN+rVV10": -0.11}}, {"quantity": "saddle's energy from the gas", "definition": "The energy of the saddle less that of the reactants apart. It's negative where the saddle lies below the gas's level.", "eV": {"r²SCAN+rVV10": 1.27, "CCSD(T) on a cluster": 1.49, "HSE06-D3(BJ)": 1.34, "rev-vdW-DF2": 1.22, "RPBE": 1.84, "ωB97M-V": 1.41}, "agreement": "The slab's 4 methods with dispersion agree on the sign, and span 0.19 eV, or 15% of r²SCAN+rVV10's value. RPBE, without dispersion, has the same sign as r²SCAN+rVV10.", "zero_point_term_to_add_eV": {"r²SCAN+rVV10": -0.08}}, {"quantity": "reverse barrier", "definition": "The energy of the saddle less that of the path's end.", "eV": {"r²SCAN+rVV10": 2.01, "CCSD(T) on a cluster": 2.24, "HSE06-D3(BJ)": 2.0, "rev-vdW-DF2": 1.98, "RPBE": 2.12, "ωB97M-V": 2.15}, "agreement": "The slab's 4 methods with dispersion span 0.17 eV, or 8% of r²SCAN+rVV10's value.", "zero_point_term_to_add_eV": {"r²SCAN+rVV10": 0.03}}, {"quantity": "largest rise", "definition": "Each method's own largest rise from one state to a later one, between the reactants and the products, among the states that it calculated. In r²SCAN+rVV10 it's from the path's start to the saddle.", "eV": {"r²SCAN+rVV10": 1.46, "CCSD(T) on a cluster": 1.7, "HSE06-D3(BJ)": 1.53, "rev-vdW-DF2": 1.4, "RPBE": 1.84, "ωB97M-V": 1.63}, "agreement": "The slab's 4 methods with dispersion span 0.23 eV, or 16% of r²SCAN+rVV10's value.", "zero_point_term_to_add_eV": {"r²SCAN+rVV10": -0.11}}, {"quantity": "adsorption energy", "definition": "The energy of the path's start less that of the reactants apart. It's negative where the gas binds, before it reacts. Only places near the reacting sites were searched.", "eV": {"r²SCAN+rVV10": -0.19, "CCSD(T) on a cluster": -0.21, "HSE06-D3(BJ)": -0.19, "rev-vdW-DF2": -0.17, "RPBE": 0.15, "ωB97M-V": -0.21}, "agreement": "The slab's 4 methods with dispersion agree on the sign, and span 0.04 eV, or 21% of r²SCAN+rVV10's value. RPBE, without dispersion, has the opposite sign to r²SCAN+rVV10.", "zero_point_term_to_add_eV": {"r²SCAN+rVV10": 0.03}}, {"quantity": "reaction energy", "definition": "The energy of the products apart less that of the reactants apart. It's negative where the step releases energy. The surface after was relaxed from this path's end, and may not be in its lowest form.", "eV": {"r²SCAN+rVV10": -0.7, "CCSD(T) on a cluster": -0.68, "HSE06-D3(BJ)": -0.59, "rev-vdW-DF2": -0.7, "RPBE": -0.3, "ωB97M-V": -0.67}, "agreement": "The slab's 4 methods with dispersion agree on the sign, and span 0.11 eV, or 16% of r²SCAN+rVV10's value. RPBE, without dispersion, has the same sign as r²SCAN+rVV10.", "zero_point_term_to_add_eV": {"r²SCAN+rVV10": -0.18}}, {"quantity": "reaction energy before anything leaves", "definition": "The energy of the path's end less that of the reactants apart.", "eV": {"r²SCAN+rVV10": -0.74, "CCSD(T) on a cluster": -0.75, "HSE06-D3(BJ)": -0.66, "rev-vdW-DF2": -0.76, "RPBE": -0.28, "ωB97M-V": -0.73}, "agreement": "The slab's 4 methods with dispersion agree on the sign, and span 0.10 eV, or 14% of r²SCAN+rVV10's value. RPBE, without dispersion, has the same sign as r²SCAN+rVV10.", "zero_point_term_to_add_eV": {"r²SCAN+rVV10": -0.11}}, {"quantity": "desorption energy of what leaves", "definition": "The energy of the products apart less that of the path's end. It includes the surface's relaxation afterwards, and no barrier to it was searched for.", "eV": {"r²SCAN+rVV10": 0.04, "CCSD(T) on a cluster": 0.06, "HSE06-D3(BJ)": 0.07, "rev-vdW-DF2": 0.06, "RPBE": -0.01, "ωB97M-V": 0.06}, "agreement": "The slab's 4 methods with dispersion agree on the sign, and span 0.03 eV.", "zero_point_term_to_add_eV": {"r²SCAN+rVV10": -0.06}}], "rate_constants": {"about": "log₁₀ of rates in s⁻¹ over one saddle at one site, by harmonic transition-state theory. Each takes its method's energies, and r²SCAN+rVV10's quantum vibrations of the atoms that the zero-point terms cover, with those under 50 cm⁻¹ raised to that. The spread is that of the methods with dispersion. It isn't the whole error, since tunnelling, other paths, anharmonic motion and the other atoms' entropy are left out. None is given where a barrier is too low for the theory, or from a molecule that the method binds by under 3kT. They haven't been checked against measurements, and aren't rates of growth or etching.", "tables": [{"of": "From the gas over the saddle. It's for a free site and an ideal gas at 1 Torr, and holds while adsorbed molecules mostly desorb again. None is given where they would mostly fill the site.", "rates": [{"celsius": 25, "log10_per_second": {"r²SCAN+rVV10": -18.9, "CCSD(T) on a cluster": -22.7, "HSE06-D3(BJ)": -20.1, "rev-vdW-DF2": -18.1, "RPBE": -28.5, "ωB97M-V": -21.4}, "spread_in_decades": 4.6}, {"celsius": 250, "log10_per_second": {"r²SCAN+rVV10": -10.2, "CCSD(T) on a cluster": -12.3, "HSE06-D3(BJ)": -10.8, "rev-vdW-DF2": -9.7, "RPBE": -15.7, "ωB97M-V": -11.6}, "spread_in_decades": 2.6}, {"celsius": 600, "log10_per_second": {"r²SCAN+rVV10": -5.3, "CCSD(T) on a cluster": -6.6, "HSE06-D3(BJ)": -5.7, "rev-vdW-DF2": -5.1, "RPBE": -8.6, "ωB97M-V": -6.2}, "spread_in_decades": 1.5}]}, {"of": "From the path's start over the saddle. The molecule can desorb instead, so this doesn't rank gases by how readily they react.", "rates": [{"celsius": 25, "log10_per_second": {"r²SCAN+rVV10": -11.2, "CCSD(T) on a cluster": -15.4, "HSE06-D3(BJ)": -12.5, "rev-vdW-DF2": -10.2, "RPBE": null, "ωB97M-V": -14.1}, "spread_in_decades": 5.2}, {"celsius": 250, "log10_per_second": {"r²SCAN+rVV10": -1.6, "CCSD(T) on a cluster": -4.0, "HSE06-D3(BJ)": -2.3, "rev-vdW-DF2": -1.0, "RPBE": null, "ωB97M-V": -3.2}, "spread_in_decades": 3.0}]}]}, "notes": ["A separate search over sites and conformers found no product of this equation alone that lies more than 0.05 eV below this path's."], "states": {"about": "All of these are r²SCAN+rVV10's, unless a key names another method. An atom's number is its place in the cell, and a bonded neighbour is any atom within about 1.3 times the sum of the covalent radii, which at a saddle can be a mere contact. Energies count from the surface before the step, with any arriving gas far away. An imaginary wavenumber is from DFT's curvature along a direction that the optimiser's model gave, so its size is a lower limit. Stiff vibrations are the harmonic ones above 1300 cm⁻¹, of the atoms around the reacting bonds alone. Bader's charges are left out where their basins were doubtful, and on a slab with covalent bonds between like atoms, where their signs can mislead. Löwdin's are on another scale, and are too positive by the electrons that their orbitals miss, as their mean shows. A slab's gap and edges are those of the whole thin slab at its k-points, surface states and underside included, so they aren't the material's own. Those points omit Γ, so they can overstate even the slab's gap, and serve only to compare states. Where a molecule has no bound empty level, its LUMO is a state of its box. The dipole is the whole cell's, and is positive where its positive end is on top.", "in_order": [{"state": "the surface before the step", "is": "a minimum", "lengths_Å": {"Si46–H64": 1.49}, "stiff_vibrations_per_cm": [2150], "bonded_neighbours_Å": {"Si46": "H64 1.49, Si45 2.34, Si37 2.35, Si43 2.35", "H64": "Si46 1.49"}, "loewdin_charges_e": {"Si46": 0.15, "H64": -0.05, "mean of all atoms": 0.04}, "gap_eV": {"r²SCAN+rVV10": 1.42, "HSE06-D3(BJ)": 1.85}, "band_edges_from_the_vacuum_eV": {"r²SCAN+rVV10": {"highest_filled": -5.04, "lowest_empty": -3.62}, "HSE06-D3(BJ)": {"highest_filled": -5.27, "lowest_empty": -3.42}}, "dipole_e_Å": 0.0}, {"state": "the arriving gas", "is": "a molecule of CH₄O", "lengths_Å": {"O74–H78": 0.96}, "stiff_vibrations_per_cm": [1376, 1475, 1495, 1508, 2991, 3036, 3115, 3832], "bonded_neighbours_Å": {"O74": "H78 0.96, C73 1.42", "H78": "O74 0.96"}, "loewdin_charges_e": {"O74": -0.55, "H78": 0.42, "mean of all atoms": 0.05}, "homo_lumo_gap_eV": {"r²SCAN+rVV10": 6.43, "HSE06-D3(BJ)": 7.07}}, {"state": "the path's start", "is": "a minimum", "energy_eV": -0.19, "lengths_Å": {"Si46–O74": 3.72, "H64–H78": 2.16, "O74–H78": 0.96, "Si46–H64": 1.5}, "bonded_neighbours_Å": {"Si46": "H64 1.50, Si37 2.34, Si45 2.35, Si43 2.35", "H64": "Si46 1.50", "O74": "H78 0.96, C73 1.42", "H78": "O74 0.96"}, "loewdin_charges_e": {"Si46": 0.15, "H64": -0.08, "O74": -0.53, "H78": 0.4, "mean of all atoms": 0.04}, "gap_eV": {"r²SCAN+rVV10": 1.42, "HSE06-D3(BJ)": 1.85}, "dipole_e_Å": 0.09}, {"state": "the saddle", "is": "a saddle", "energy_eV": 1.27, "lengths_Å": {"Si46–O74": 1.89, "H64–H78": 1.12, "O74–H78": 1.13, "Si46–H64": 1.8}, "angles_deg": {"H78–O74–Si46": 75, "H64–Si46–O74": 69, "O74–H78–H64": 136, "Si46–H64–H78": 80}, "imaginary_wavenumber_per_cm": 1087, "stiff_vibrations_per_cm": [1459, 1481, 1493, 1608, 1930, 3025, 3116, 3146], "bonded_neighbours_Å": {"Si46": "H64 1.80, O74 1.89, Si45 2.34, Si37 2.36, Si43 2.41", "H64": "Si46 1.80", "O74": "H78 1.13, C73 1.44, Si46 1.89", "H78": "O74 1.13"}, "loewdin_charges_e": {"Si46": 0.45, "H64": -0.21, "O74": -0.49, "H78": 0.32, "mean of all atoms": 0.04}, "gap_eV": {"r²SCAN+rVV10": 1.42, "HSE06-D3(BJ)": 1.84}, "dipole_e_Å": 0.33}, {"state": "the path's end", "is": "a minimum", "energy_eV": -0.74, "lengths_Å": {"Si46–O74": 1.66, "H64–H78": 0.74, "O74–H78": 2.63, "Si46–H64": 4.66}, "stiff_vibrations_per_cm": [1476, 1486, 1495, 2991, 3057, 3105, 4389], "bonded_neighbours_Å": {"Si46": "O74 1.66, Si45 2.34, Si43 2.36, Si37 2.36", "H64": "H78 0.74", "O74": "C73 1.42, Si46 1.66", "H78": "H64 0.74"}, "loewdin_charges_e": {"Si46": 0.62, "H64": 0.04, "O74": -0.57, "H78": 0.03, "mean of all atoms": 0.04}, "gap_eV": {"r²SCAN+rVV10": 1.41, "HSE06-D3(BJ)": 1.84}, "dipole_e_Å": 0.09}, {"state": "the surface after the step", "is": "a minimum", "lengths_Å": {"Si46–O74": 1.65}, "stiff_vibrations_per_cm": [1475, 1487, 1496, 2991, 3055, 3100], "bonded_neighbours_Å": {"Si46": "O74 1.65, Si45 2.34, Si43 2.36, Si37 2.36", "O74": "C73 1.42, Si46 1.65"}, "loewdin_charges_e": {"Si46": 0.62, "O74": -0.57, "mean of all atoms": 0.04}, "gap_eV": {"r²SCAN+rVV10": 1.41, "HSE06-D3(BJ)": 1.84}, "band_edges_from_the_vacuum_eV": {"r²SCAN+rVV10": {"highest_filled": -4.86, "lowest_empty": -3.45}, "HSE06-D3(BJ)": {"highest_filled": -5.11, "lowest_empty": -3.27}}, "dipole_e_Å": 0.11}, {"state": "the leaving gas", "is": "a molecule of H₂", "lengths_Å": {"H64–H78": 0.74}, "stiff_vibrations_per_cm": [4430], "bonded_neighbours_Å": {"H64": "H78 0.74", "H78": "H64 0.74"}, "loewdin_charges_e": {"H64": 0.04, "H78": 0.04, "mean of all atoms": 0.04}, "homo_lumo_gap_eV": {"r²SCAN+rVV10": 10.91, "HSE06-D3(BJ)": 11.49}}]}, "structures": {"about": "Positions in Å of the reacting groups and the atoms that hold them, with the vacuum along +z. The minima and saddles are r²SCAN+rVV10's. The slab is periodic in its plane, so two bonded atoms may be printed a cell apart.", "the path's start": "Si37 5.77 5.55 13.75; Si43 1.92 5.54 13.79; Si45 3.84 2.21 13.77; Si46 3.86 4.44 14.52; H64 3.93 4.46 16.01; C73 1.84 4.54 18.13; O74 1.84 3.30 17.43; H75 0.80 4.77 18.35; H76 2.39 4.48 19.07; H77 2.25 5.36 17.52; H78 2.76 3.09 17.21", "the saddle": "Si37 5.76 5.54 13.78; Si43 1.98 5.51 13.82; Si45 3.84 2.19 13.75; Si46 3.92 4.35 14.65; H64 5.15 3.73 15.81; C73 2.82 5.39 17.23; O74 3.22 4.28 16.41; H75 1.83 5.72 16.91; H76 2.78 5.04 18.26; H77 3.52 6.22 17.14; H78 4.29 3.93 16.51", "the path's end": "Si37 5.75 5.55 13.78; Si43 1.93 5.55 13.78; Si45 3.85 2.20 13.75; Si46 3.84 4.40 14.55; H64 5.97 3.00 18.46; C73 3.55 5.26 17.11; O74 3.84 4.21 16.19; H75 2.50 5.55 17.04; H76 3.75 4.88 18.12; H77 4.17 6.14 16.93; H78 5.49 3.06 17.89"}, "run_times": ["search for the step's paths with the learned potential PET-MAD and D3(BJ) (78 atoms): 1,369 s on 16 vCPUs (AMD EPYC).", "starts for a second search with the learned potential PET-MAD and D3(BJ) (78 atoms): 301 s on 8 vCPUs (AMD EPYC).", "searches for saddles and their ends with a learned potential, and not DFT (78 atoms): 16 s on one shared H100.", "single points on a second search's paths with the learned potential PET-MAD and D3(BJ) (78 atoms): 41 s on 4 vCPUs (AMD EPYC).", "r²SCAN+rVV10 relaxation, with the learned potential PET-MAD choosing the steps, 9 runs (72 to 78 atoms): 39 to 273 s each on 16 vCPUs (AMD EPYC, Intel Xeon).", "r²SCAN+rVV10 single point, with a search for lower electronic states, 12 runs (72 to 78 atoms): 52 to 109 s each on 16 vCPUs (AMD EPYC, Intel Xeon).", "r²SCAN+rVV10 relaxation of a molecule in the DFT code, with the learned potential PET-MAD choosing the steps, 2 runs (2 to 6 atoms): 21 to 29 s each on 8 vCPUs (AMD EPYC, Intel Xeon).", "r²SCAN+rVV10 single point of a molecule in the DFT code, with a search for lower electronic states, 2 runs (2 to 6 atoms): 25 to 34 s each on 8 vCPUs (AMD EPYC).", "r²SCAN+rVV10 search for saddles and their ends in the DFT code, with the learned potential PET-MAD choosing the steps (78 atoms): 347 s on 16 vCPUs (AMD EPYC).", "search for the lowest product with the learned potential PET-MAD and D3(BJ) (78 atoms): 246 s on 16 vCPUs (AMD EPYC).", "first guesses at the step's saddles with the learned potential PET-MAD and D3(BJ) (78 atoms): 186 s on 16 vCPUs (Intel Xeon).", "relaxations with a learned potential, and not DFT (76 atoms): 14 s on one shared H100.", "checks of the proposed structures with the learned potential PET-MAD and D3(BJ) (78 atoms): 18 s on 8 vCPUs (AMD EPYC).", "rev-vdW-DF2 single point of a molecule in the DFT code, with a search for lower electronic states, 2 runs (2 to 6 atoms): 13 to 18 s each on 8 vCPUs (AMD EPYC, Intel Xeon).", "RPBE single point of a molecule in the DFT code, with a search for lower electronic states, 2 runs (2 to 6 atoms): 5 to 12 s each on 8 vCPUs (AMD EPYC, Intel Xeon).", "HSE06-D3(BJ) single point of a molecule in the DFT code, with a search for lower electronic states, 2 runs (2 to 6 atoms): 9 to 24 s each on 8 vCPUs (AMD EPYC, Intel Xeon).", "ωB97M-V single point of a molecule in the DFT code, with a search for lower electronic states, 2 runs (2 to 6 atoms): 37 to 67 s each on 8 vCPUs (AMD EPYC, Intel Xeon).", "rev-vdW-DF2 single point, with a search for lower electronic states (72 atoms): 111 s on 16 vCPUs (Intel Xeon).", "RPBE single point, with a search for lower electronic states (72 atoms): 26 s on 16 vCPUs (AMD EPYC).", "HSE06-D3(BJ) single point, with a search for lower electronic states (72 atoms): 16 s on one H200.", "ωB97M-V single point, with a search for lower electronic states (72 atoms): 47 s on one H200.", "rev-vdW-DF2 single points on 4 structures in the DFT code, with a search for lower electronic states (78 atoms): 170 s on 16 vCPUs (AMD EPYC).", "RPBE single points on 4 structures in the DFT code, with a search for lower electronic states (78 atoms): 179 s on 16 vCPUs (AMD EPYC).", "HSE06-D3(BJ) single points on 4 structures in the DFT code, with a search for lower electronic states (78 atoms): 79 s on one H200.", "ωB97M-V single points on 4 structures in the DFT code, with a search for lower electronic states (78 atoms): 169 s on one H200.", "r²SCAN+rVV10 force constants by finite differences in the DFT code, 5 runs (72 to 78 atoms): 419 to 1,909 s each on 16 vCPUs (AMD EPYC, Intel Xeon).", "r²SCAN+rVV10 force constants by finite differences in the DFT code, 2 runs (2 to 6 atoms): 21 to 122 s each on 8 vCPUs (AMD EPYC, Intel Xeon).", "single points of a molecule or a capped cluster in HSE06-D3(BJ), ωB97M-V, r²SCAN+rVV10, in a triple-zeta basis, in the DFT code, 7 runs (2 to 20 atoms): 4 to 20 s each on 8 vCPUs (AMD EPYC, Intel Xeon).", "CCSD(T) of a molecule or a capped cluster in a triple-zeta basis, with MP2 in a quadruple-zeta one, in the DFT code, 3 runs (2 to 14 atoms): 5 to 61 s each on 8 vCPUs (AMD EPYC, Intel Xeon).", "CCSD(T) of a molecule or a capped cluster in a triple-zeta basis, with MP2 in a quadruple-zeta one, in the DFT code, 4 runs (18 to 20 atoms): 40 to 103 s each on 16 vCPUs (AMD EPYC, Intel Xeon)."]}